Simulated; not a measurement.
{"subject": "A step of wet etching: the Si–O bond of Si(OH)₃–OC₂H₅, attacked in water by H₃O⁺ (hydrolysis), with 3 further water molecules", "context": "The cluster is a free molecule that stands for one site of deposited SiO₂, with no lattice to hold it. The etchant is met in acid baths. Clusters and etchants are crossed systematically, so this needn't be a workable etch, and one step's rate isn't a film's etch rate.", "cluster_smiles": "CC[O:2][Si:1](O)(O)O", "etchant_smiles": "[OH3+:3]", "numbered_atoms": "1 is the centre, 2 leaves it, and 3 or an atom like it attacks. Protons on N, O, S and halogens are free to move, so the names are of the starting forms.", "total_charge": 1, "method": {"search": "A learned potential (OrbMol-v2), with a correction for the solvent that we fitted to DFT, searched at random for the complexes, intermediates and saddles, with protons passing directly or by way of the other molecules. It kept only paths on which the named etchant breaks the named bond, though a water may bind the centre too, and which leave the cluster's other bonds whole. So an attack by another of the molecules, on another bond or on a capping group may be faster. Most of that search ran on a quicker network that we taught to copy the potential, which then refined the lowest. All structures are closed shells, so no path by way of radicals, or of the solid's own electrons and holes, was searched.", "structures_and_vibrations": "B3LYP-D4 in PySCF, in a C-PCM continuum of water with SMD's radii (but at least 2 Å for metals), then converged the lowest candidates, followed each saddle downhill to both its ends by relaxations in short steps, and gave the vibrations, by differences of its forces. Its basis is def2-SVP on H to F, and def2-TZVP on heavier atoms without the main groups' f functions, with diffuse functions on N, chalcogens and halogens. Every structure, vibration and energy here is from DFT or beyond. ", "energies": "Final energies are single points by PySCF, in the def2-TZVPD basis with density fitting, in SMD's continuum of water at 25 °C, with SMD18's radii for Br and I and at least 2 Å for each metal. Elements past Kr have def2's scalar-relativistic core potentials, and there is no other relativity, no spin–orbit coupling and no counterpoise correction. The second continuum is C-PCM, with 1.2 times the van der Waals radii (1.32 Å for H, and at least 2.4 Å for metals) and no surface tensions. The values in a vacuum are on the same structures. There most ions with two or more negative charges don't bind their last electrons, which only the basis holds in. CCSD(T) is a composite estimate of its basis limit in a vacuum, with ωB97M-V's solvation energy added: Hartree–Fock in quadruple zeta, MP2's correlation extrapolated from triple and quadruple zeta (both by PySCF), and Psi4's DLPNO-CCSD(T) less its local MP2 in triple zeta, with its normal cut-offs, but for a tight one on pairs and looser ones on triples. The bases are jun-cc-pV(n+d)Z for H, B to F and Al to Cl, cc-pwCVnZ for the d block, and aug-cc-pwCVnZ less its highest diffuse shell for the heavier p block, with core potentials from Cu on. The d block's outer cores and the heavier p block's d shells are correlated, and other cores are frozen. On 14 small reactions of ours, the local approximation was 0.014 eV (0.6% of their mean size) from canonical CCSD(T) on average, and at most 0.04 eV (3%), and bound every complex a little too weakly.", "charges_and_bond_orders": "Charges, Wiberg's bond orders (both in intrinsic atomic orbitals) and frontier levels are ωB97M-V's in SMD. Atoms are numbered by their lines in that point's own structure, and angles are in degrees.", "free_energies": "A free energy adds to each method's energy the zero-point and thermal terms of a rigid rotor and harmonic oscillator, with Grimme's free-rotor entropy for soft modes, at 1 mol/L. Each state is the lowest arrangement that was found for it, with no symmetry number or entropy of conformers, so values are for one bond. Changes of conformer and of hydrogen bonds, the moves of protons away from an intermediate's centre or within the reactants' and products' complexes, and a metal's uptake of water are all taken to be fast.", "barriers_and_rates": "The barrier is the largest rise in free energy along the path, from the separate reactants, their complex, or any intermediate that is reached before that rise's top. B3LYP-D4, with estimated thermal terms, judges which minima off the path are so reached. But where such a minimum seemed deep enough to raise the barrier, and its way in lay within about 30 kJ/mol of that top, ωB97M-V at 25 °C settles it for all methods. Every method's barrier is along the path that is lowest by ωB97M-V, which needn't be its own lowest. Rates are Eyring's, with no tunnelling or recrossing. The continuum is that of pure water at 25 °C at every temperature, which is a rough stand-in for a hot or concentrated bath, and its own entropy is counted in the energy. Bringing molecules together costs a gas's entropy here, so a barrier from the separate reactants probably grows too fast with temperature, by roughly 15 kJ/mol in 100 K, and these rates give no reliable activation energy."}, "known_errors": "These calculations missed their check against measurements, in every method. On 31 measured rates of molecules in water, ωB97M-V's barriers are 13 kJ/mol (17%) off on average, which is over a hundredfold in rate. It orders 49 of 53 clearly different pairs of molecules' rates rightly, but its differences are about as far off as the measured ones are large. Against 19 etch rates of Si, Ge and their compounds, each taken as one site's barrier, it's 27 kJ/mol (30%) off, and orders only 16 of 21 clear pairs rightly, so it doesn't predict selectivities. Its 22 activation energies are 30 kJ/mol (51%) too low on average. No molecule tested an oxidation, fluoride's attack on Si, or any bond of Si or Ge but Si–O, and nothing tested HfO₂, ZrO₂, a low-k film or any III–V compound but AlN. For Si–O bonds, ωB97M-V's barriers are 13 kJ/mol (19%) too high on average for four methylsiloxanes with H₃O⁺ and OH⁻, but 30 (30%) too low against six etch rates of silica. H₃O⁺ has to stay beside the bond, and one of its own few waters attacks, so its barrier is probably higher than in a bath. Water's own path also runs in such a bath, so a barrier above water's doesn't mean that this etchant slows the step. In our own tests, three new searches in place of the one, with an earlier and less thorough way of following them up, moved 102 barriers by 4 kJ/mol (6%) on average, 13 of them by over 10, and by at most 26. Converging and vibrating the structures again in a triple-zeta basis on every atom moved 21 smaller cases' barriers by 1.2 kJ/mol (1.4%) on average, and by at most 4. The forces leave out the grid's response. Adding it, on a finer grid, moved 34 structures' free energies by 0.3 kJ/mol on average (0.4% of a typical barrier), and by at most 3.", "separate_reactants": {"about": "The zero of every level is the cluster alone at 1 mol/L, and the etchant together with its waters at 1 mol/L, each in the continuum.", "cluster": {"centre": "Si4", "centre's_charge": 1.95, "centre's_neighbours": [{"atoms": "Si4–O3", "group": "O(C), which leaves", "length_ang": 1.627, "bond_order": 0.74, "charge": -0.77, "hydrogen_bonds_accepted": 0}, {"atoms": "Si4–O5", "group": "OH", "length_ang": 1.637, "bond_order": 0.75, "charge": -0.91, "hydrogen_bonds_accepted": 0, "angle_from_the_leaving_atom": 102}, {"atoms": "Si4–O6", "group": "OH", "length_ang": 1.637, "bond_order": 0.75, "charge": -0.91, "hydrogen_bonds_accepted": 0, "angle_from_the_leaving_atom": 114}, {"atoms": "Si4–O7", "group": "OH", "length_ang": 1.637, "bond_order": 0.75, "charge": -0.92, "hydrogen_bonds_accepted": 0, "angle_from_the_leaving_atom": 114}], "highest_filled_eV": -10.734, "lowest_empty_eV": 0.693, "imaginary_modes_counted_as_real_per_cm": ["8i"]}, "etchant_with_its_waters": {"molecules": "H₃O⁺ + 3 H₂O", "highest_filled_eV": -12.24, "imaginary_modes_counted_as_real_per_cm": ["30i"]}}, "mechanism": "associative: the centre takes a new group, and the bond breaks afterwards", "lowest_path_found": [{"point": "the reactants' complex", "molecules": "SiC₂H₈O₄ + H₃O⁺ + 3 H₂O", "energy_without_thermal_terms_by_ωB97M-V_kJ_per_mol": -45.7, "centre": "Si4", "centre's_charge": 1.95, "centre's_neighbours": [{"atoms": "Si4–O3", "group": "O(C), which leaves", "length_ang": 1.636, "bond_order": 0.71, "charge": -0.74, "hydrogen_bonds_accepted": 1}, {"atoms": "Si4–O5", "group": "OH", "length_ang": 1.645, "bond_order": 0.72, "charge": -0.88, "hydrogen_bonds_accepted": 1, "angle_from_the_leaving_atom": 107}, {"atoms": "Si4–O6", "group": "OH", "length_ang": 1.632, "bond_order": 0.76, "charge": -0.91, "hydrogen_bonds_accepted": 0, "angle_from_the_leaving_atom": 107}, {"atoms": "Si4–O7", "group": "OH", "length_ang": 1.62, "bond_order": 0.79, "charge": -0.93, "hydrogen_bonds_accepted": 0, "angle_from_the_leaving_atom": 114}]}, {"point": "saddle 1", "what": "Between the two ends of its descents, Si4–O11 forms and H25 moves from O10 to O3.", "unstable_mode_per_cm": "195i", "that_mode_mostly_changes": ["Si4–O11", "O10–H25", "O3–H25"], "free_energy_at_25_C_kJ_per_mol": {"ωB97M-V": 66.4, "PBE0-D3(BJ)": 69.2, "r²SCAN-D4": 63.5, "LC-ωPBE-D3(BJ)": 71.4, "ωB97M-V in C-PCM": 61.3}, "energy_without_thermal_terms_by_ωB97M-V_kJ_per_mol": -0.4, "centre": "Si4", "centre's_charge": 1.91, "centre's_neighbours": [{"atoms": "Si4–O3", "group": "OH(C), which leaves", "length_ang": 1.747, "bond_order": 0.53, "charge": -0.6, "hydrogen_bonds_accepted": 0}, {"atoms": "Si4–O5", "group": "OH", "length_ang": 1.636, "bond_order": 0.76, "charge": -0.91, "hydrogen_bonds_accepted": 0, "angle_from_the_leaving_atom": 95}, {"atoms": "Si4–O6", "group": "OH", "length_ang": 1.644, "bond_order": 0.75, "charge": -0.91, "hydrogen_bonds_accepted": 0, "angle_from_the_leaving_atom": 100}, {"atoms": "Si4–O7", "group": "OH", "length_ang": 1.632, "bond_order": 0.76, "charge": -0.89, "hydrogen_bonds_accepted": 1, "angle_from_the_leaving_atom": 95}, {"atoms": "Si4–O11", "group": "OH₂", "length_ang": 2.253, "bond_order": 0.23, "charge": -0.72, "hydrogen_bonds_accepted": 0, "angle_from_the_leaving_atom": 179}], "other_changing_bonds": [{"atoms": "O3–H25", "length_ang": 1.111, "bond_order": 0.51}, {"atoms": "O10–H25", "length_ang": 1.327, "bond_order": 0.32}]}, {"point": "intermediate 1", "what": "an adduct", "molecules": "SiC₂H₁₁O₅⁺ + 3 H₂O", "free_energy_at_25_C_kJ_per_mol": {"ωB97M-V": 55.0, "PBE0-D3(BJ)": 61.9, "r²SCAN-D4": 57.5, "LC-ωPBE-D3(BJ)": 60.3, "ωB97M-V in C-PCM": 50.4}, "energy_without_thermal_terms_by_ωB97M-V_kJ_per_mol": -15.2, "centre": "Si4", "centre's_charge": 1.89, "centre's_neighbours": [{"atoms": "Si4–O3", "group": "OH(C), which leaves", "length_ang": 1.831, "bond_order": 0.43, "charge": -0.56, "hydrogen_bonds_accepted": 0}, {"atoms": "Si4–O5", "group": "OH", "length_ang": 1.644, "bond_order": 0.75, "charge": -0.92, "hydrogen_bonds_accepted": 0, "angle_from_the_leaving_atom": 90}, {"atoms": "Si4–O6", "group": "OH", "length_ang": 1.654, "bond_order": 0.73, "charge": -0.92, "hydrogen_bonds_accepted": 0, "angle_from_the_leaving_atom": 91}, {"atoms": "Si4–O7", "group": "OH", "length_ang": 1.643, "bond_order": 0.75, "charge": -0.92, "hydrogen_bonds_accepted": 0, "angle_from_the_leaving_atom": 88}, {"atoms": "Si4–O11", "group": "OH₂", "length_ang": 1.949, "bond_order": 0.39, "charge": -0.71, "hydrogen_bonds_accepted": 0, "angle_from_the_leaving_atom": 179}]}, {"point": "saddle 2", "what": "Between the two ends of its descents, Si4–O3 breaks and H28 moves from O11 to O10.", "unstable_mode_per_cm": "460i", "that_mode_mostly_changes": ["O11–H28", "O10–H28"], "free_energy_at_25_C_kJ_per_mol": {"ωB97M-V": 67.6, "PBE0-D3(BJ)": 66.9, "r²SCAN-D4": 60.9, "LC-ωPBE-D3(BJ)": 69.4, "ωB97M-V in C-PCM": 66.9}, "energy_without_thermal_terms_by_ωB97M-V_kJ_per_mol": -4.7, "centre": "Si4", "centre's_charge": 1.9, "centre's_neighbours": [{"atoms": "Si4–O3", "group": "OH(C), which leaves", "length_ang": 2.064, "bond_order": 0.31, "charge": -0.57, "hydrogen_bonds_accepted": 0}, {"atoms": "Si4–O5", "group": "OH", "length_ang": 1.654, "bond_order": 0.72, "charge": -0.89, "hydrogen_bonds_accepted": 1, "angle_from_the_leaving_atom": 87}, {"atoms": "Si4–O6", "group": "OH", "length_ang": 1.648, "bond_order": 0.74, "charge": -0.91, "hydrogen_bonds_accepted": 0, "angle_from_the_leaving_atom": 86}, {"atoms": "Si4–O7", "group": "OH", "length_ang": 1.648, "bond_order": 0.74, "charge": -0.9, "hydrogen_bonds_accepted": 0, "angle_from_the_leaving_atom": 89}, {"atoms": "Si4–O11", "group": "OH", "length_ang": 1.756, "bond_order": 0.53, "charge": -0.78, "hydrogen_bonds_accepted": 1, "angle_from_the_leaving_atom": 176}], "other_changing_bonds": [{"atoms": "O10–H28", "length_ang": 1.184, "bond_order": 0.44}, {"atoms": "O11–H28", "length_ang": 1.232, "bond_order": 0.39}]}, {"point": "the products' complex", "molecules": "SiH₄O₄ + C₂H₆O + H₃O⁺ + 2 H₂O", "energy_without_thermal_terms_by_ωB97M-V_kJ_per_mol": -48.3, "centre": "Si4", "centre's_charge": 1.97, "centre's_neighbours": [{"atoms": "Si4–O3", "group": "OH(C), which leaves", "length_ang": 3.829, "bond_order": 0, "charge": -0.55, "hydrogen_bonds_accepted": 2}, {"atoms": "Si4–O5", "group": "OH", "length_ang": 1.643, "bond_order": 0.71, "charge": -0.88, "hydrogen_bonds_accepted": 1}, {"atoms": "Si4–O6", "group": "OH", "length_ang": 1.616, "bond_order": 0.79, "charge": -0.93, "hydrogen_bonds_accepted": 0}, {"atoms": "Si4–O7", "group": "OH", "length_ang": 1.644, "bond_order": 0.71, "charge": -0.89, "hydrogen_bonds_accepted": 1}, {"atoms": "Si4–O11", "group": "OH", "length_ang": 1.632, "bond_order": 0.76, "charge": -0.91, "hydrogen_bonds_accepted": 0}]}], "barrier": {"range_over_the_methods_kJ_per_mol": 7.9, "that_range_as_percent_of_ωB97M-V's_barrier": 12, "by_ωB97M-V_it_runs": "from the separate reactants to saddle 2", "its_parts_by_ωB97M-V_kJ_per_mol": {"energy_in_a_vacuum": -56.7, "the_continuum": 52.0, "zero_point_energy": 10.6, "thermal_enthalpy": -6.2, "minus_T_times_entropy": 67.9}, "the_same_rise_by_the_structures'_B3LYP-D4_kJ_per_mol": 75.2}, "rates": [{"celsius": 25, "barrier_by_ωB97M-V_kJ_per_mol": 67.6, "log10_of_the_rate_per_second_with_1_mol_per_L_of_etchant": {"ωB97M-V": 0.9, "PBE0-D3(BJ)": 0.7, "r²SCAN-D4": 1.7, "LC-ωPBE-D3(BJ)": 0.3, "ωB97M-V in C-PCM": 1.1}, "log10_of_the_dilute_rate_constant_from_the_separate_reactants_by_ωB97M-V_L_per_mol_s": 0.9}, {"celsius": 80, "barrier_by_ωB97M-V_kJ_per_mol": 79.7, "log10_of_the_rate_per_second_with_1_mol_per_L_of_etchant": {"ωB97M-V": 1.1, "PBE0-D3(BJ)": 1.0, "r²SCAN-D4": 1.9, "LC-ωPBE-D3(BJ)": 0.7, "ωB97M-V in C-PCM": 1.2}}, {"celsius": 160, "barrier_by_ωB97M-V_kJ_per_mol": 97.2, "log10_of_the_rate_per_second_with_1_mol_per_L_of_etchant": {"ωB97M-V": 1.2, "PBE0-D3(BJ)": 1.3, "r²SCAN-D4": 2.0, "LC-ωPBE-D3(BJ)": 1.0, "ωB97M-V in C-PCM": 1.3}}], "net_reaction": {"about": "That bond's reaction with the neutral reagent, between separate molecules in the continuum with no explicit water, each at 1 mol/L but for water, which is pure. Against eight measured equilibria, ωB97M-V's net reactions are 28 kJ/mol (109%) too favourable for the four in which HF replaces a borate's OH, and 6 (47%) off on average for the rest.", "smiles": "CCO[Si](O)(O)O + O >> CCO + O[Si](O)(O)O", "free_energy_at_25_C_kJ_per_mol": {"ωB97M-V": -9.4, "PBE0-D3(BJ)": -10.3, "r²SCAN-D4": -10.3, "LC-ωPBE-D3(BJ)": -8.9, "CCSD(T)": -8.7, "ωB97M-V in C-PCM": -9.5}, "energy_without_thermal_terms_by_ωB97M-V_kJ_per_mol": 1.7}, "other_saddles_or_held_points": {"about": "These are the structures' own B3LYP-D4 energies, with no thermal terms, above the reactants' complex. None is on the paths above.", "list": [{"between": ["the reactants' complex", "an adduct"], "is_a_saddle": true, "energy_kJ_per_mol": 66.5, "changing_bonds_ang": ["Si–O 2.22", "O–H 1.09", "O–H 1.36"]}, {"between": ["an adduct", "an adduct"], "is_a_saddle": true, "energy_kJ_per_mol": 73.2, "changing_bonds_ang": ["O–H 1.29", "O–H 1.14"]}]}, "starts_in_the_search": 9345, "series": ["Si(OH)₃ bound to a precursor's leftover group, in which what changes is the group that leaves", "Si(OH)₃–OC₂H₅ with each etchant"], "structures_ang": {"the separate cluster": ["C -0.822 2.044 0.171", "C 0.317 1.210 0.729", "O 0.790 0.260 -0.245", "Si 0.352 -1.303 -0.353", "O 1.045 -1.758 -1.764", "O -1.268 -1.535 -0.306", "O 0.834 -2.209 0.922", "H -0.507 2.576 -0.740", "H -1.138 2.791 0.916", "H -1.692 1.413 -0.074", "H 1.175 1.848 0.989", "H 0.005 0.683 1.646", "H 0.947 -2.678 -2.051", "H -1.819 -1.079 -0.959", "H 1.781 -2.262 1.120"], "the reactants' complex": ["C 1.121 -1.963 -1.596", "C -0.118 -1.310 -2.179", "O -0.653 -0.292 -1.298", "Si -0.175 1.269 -1.190", "O -1.261 2.028 -0.215", "O -0.182 1.869 -2.708", "O 1.288 1.476 -0.526", "O -0.875 2.116 2.504", "O 2.099 -0.284 1.402", "O -0.232 -0.346 2.615", "O -1.739 -1.475 0.902", "H 0.908 -2.390 -0.603", "H 1.453 -2.777 -2.259", "H 1.947 -1.242 -1.499", "H -0.925 -2.045 -2.312", "H 0.093 -0.857 -3.160", "H -2.193 2.060 -0.480", "H 0.221 2.730 -2.892", "H 1.606 0.868 0.185", "H -1.696 2.337 2.972", "H -1.083 2.198 1.542", "H -0.512 0.650 2.630", "H 2.849 -0.022 1.960", "H 2.360 -1.124 0.989", "H 0.686 -0.373 2.196", "H -0.873 -0.823 1.953", "H -2.673 -1.231 1.004", "H -1.440 -1.046 0.062"], "saddle 1": ["C 0.697 1.963 -2.635", "C -0.268 2.116 -1.480", "O 0.019 1.139 -0.430", "Si -0.983 -0.239 -0.042", "O -1.185 -0.727 -1.591", "O -2.244 0.529 0.682", "O 0.142 -0.963 0.893", "O 2.866 -0.616 1.194", "O -0.599 -3.262 2.133", "O 1.989 1.851 0.814", "O -2.292 -2.018 0.402", "H 0.600 0.973 -3.104", "H 1.736 2.099 -2.299", "H 0.477 2.732 -3.393", "H -0.190 3.104 -1.006", "H -1.309 1.962 -1.791", "H -1.801 -1.462 -1.726", "H -2.158 1.489 0.792", "H -0.068 -1.784 1.400", "H 2.471 0.996 1.017", "H 1.936 -0.883 1.015", "H 3.382 -0.958 0.448", "H -0.114 -4.077 1.926", "H -0.738 -3.276 3.094", "H 0.898 1.447 0.174", "H 1.758 2.245 1.671", "H -1.888 -2.643 1.048", "H -3.136 -1.740 0.794"], "intermediate 1": ["C -2.746 1.366 -2.088", "C -2.345 0.901 -0.706", "O -0.900 0.987 -0.544", "Si 0.109 -0.213 0.404", "O -0.317 -1.395 -0.657", "O -0.834 0.020 1.742", "O 1.402 0.766 0.139", "O 0.672 -3.827 0.375", "O 3.628 -0.368 1.401", "O -0.228 3.474 -0.505", "O 1.211 -1.458 1.420", "H -3.841 1.302 -2.188", "H -2.287 0.736 -2.866", "H -2.448 2.413 -2.258", "H -2.806 1.509 0.086", "H -2.610 -0.150 -0.540", "H -0.059 -2.317 -0.462", "H -0.593 -0.506 2.518", "H 2.271 0.520 0.513", "H -0.595 3.933 -1.279", "H 1.365 -4.354 -0.054", "H 0.117 -4.461 0.858", "H 4.359 -0.776 0.909", "H 4.020 -0.014 2.215", "H -0.592 1.960 -0.534", "H 0.733 3.596 -0.572", "H 2.175 -1.224 1.512", "H 1.139 -2.419 1.163"], "saddle 2": ["C -2.353 -2.528 1.183", "C -1.322 -1.563 1.730", "O -0.933 -0.598 0.720", "Si 0.908 0.318 0.541", "O 0.182 1.354 -0.524", "O 1.450 -1.137 -0.013", "O 0.848 0.678 2.148", "O 1.364 1.705 -3.001", "O -2.592 1.185 -0.338", "O 3.576 1.088 -1.799", "O 2.517 0.999 0.368", "H -1.953 -3.086 0.323", "H -3.263 -1.994 0.866", "H -2.634 -3.249 1.967", "H -1.705 -1.017 2.608", "H -0.401 -2.084 2.022", "H -0.796 1.405 -0.577", "H 0.772 -1.793 -0.227", "H 0.001 0.596 2.608", "H 2.785 1.288 -2.408", "H 1.015 1.056 -3.632", "H -1.706 -0.049 0.428", "H -3.184 0.943 -1.068", "H -3.089 1.813 0.211", "H 0.827 1.590 -2.180", "H 3.923 0.216 -2.053", "H 2.672 1.843 0.820", "H 3.090 1.020 -0.722"], "the products' complex": ["C 0.329 -2.442 -1.003", "C 1.469 -1.718 -1.685", "O 1.434 -0.315 -1.315", "Si 0.135 0.415 2.212", "O -1.098 -0.585 1.788", "O 1.479 0.218 1.336", "O -0.415 1.944 1.961", "O -0.726 1.075 -1.792", "O -2.602 -0.016 -0.454", "O -0.326 3.219 -0.469", "O 0.455 0.127 3.786", "H 0.341 -3.501 -1.303", "H 0.424 -2.393 0.092", "H -0.643 -2.013 -1.291", "H 1.386 -1.788 -2.782", "H 2.444 -2.130 -1.381", "H -0.979 -1.544 1.877", "H 1.447 0.033 0.362", "H -1.166 2.268 2.483", "H -0.548 1.969 -1.305", "H 0.100 0.505 -1.652", "H -1.502 0.612 -1.290", "H -2.931 -0.835 -0.857", "H -2.145 -0.294 0.374", "H -0.297 2.859 0.449", "H 0.546 3.615 -0.625", "H 2.181 0.147 -1.729", "H 1.206 0.567 4.212"]}, "run_times": ["search by a learned potential (OrbMol-v2) plus a model of solvation (28 atoms): 710 s on 32 vCPUs (AMD EPYC).", "convergence of saddles, with the descents to their ends, by B3LYP-D4 in C-PCM water, in PySCF, 6 runs (28 atoms): 361 to 962 s each on 8 vCPUs (AMD EPYC).", "relaxation of the lowest candidates by B3LYP-D4 in C-PCM water, in PySCF, 3 runs (28 atoms): 427 to 497 s each on 8 vCPUs (AMD EPYC).", "vibrations by B3LYP-D4 in C-PCM water, in PySCF, 6 runs (15 to 28 atoms): 134 to 1,001 s each on 16 vCPUs (AMD EPYC, Intel Xeon).", "def2-TZVPD single points in PySCF, in four functionals in SMD water, and in ωB97M-V also in C-PCM and a vacuum, 12 runs (3 to 28 atoms): 18 to 1,189 s each on 4 vCPUs (AMD EPYC, Intel Xeon).", "search by a learned potential (OrbMol-v2) plus a model of solvation, 2 runs (13 to 15 atoms): 109 to 310 s each on 16 vCPUs (AMD EPYC).", "relaxation of the lowest candidates by B3LYP-D4 in C-PCM water, in PySCF, 5 runs (3 to 15 atoms): 17 to 125 s each on 4 vCPUs (AMD EPYC).", "vibrations by B3LYP-D4 in C-PCM water, in PySCF, 4 runs (3 to 13 atoms): 7 to 149 s each on 4 vCPUs (AMD EPYC, Intel Xeon).", "search by a learned potential (OrbMol-v2) plus a model of solvation, 3 runs (3 to 9 atoms): 10 to 208 s each on 4 vCPUs (AMD EPYC)."]}